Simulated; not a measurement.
{"formula": "Y2PtGe", "space_group": "P2_1/m", "property": "optical response and colour of a metal", "method": {"name": "r²SCAN", "program": "dft", "known_error": "In our tests on 21 metals, its reflectance near 633 nm missed the measured one by 4 percentage points in the median, but by 19 to 28 in copper, TiN and AuAl₂, and in an earlier test by 38 in VN."}, "notes": ["The spectrum is that of independent particles, without local fields or spin–orbit coupling. The free electrons' damping isn't calculated, but taken as 0.1 eV. The transitions between bands are smeared by 0.1 eV, and their lifetimes, which would smooth peaks and dips, are left out.", "A reflectance is a flat surface's at normal incidence, and the colour is that of its mirror reflection in daylight. They and ε are means over polarisations. The film is free-standing and has that mean ε, and the sunlight is AM1.5G. The sphere is far smaller than the wavelength, and a value for a range is a mean over photon energy.", "The lowest plasmon is taken as the first energy at which ε₁ rises through zero with an ε₂ under 2, or under 5 if that zero is sharp. The strongest peak of energy loss can lie far higher. Over 8 eV ε₁ often grazes zero, so the plasmon can be many eV wide, and another zero could have counted. Its energy hasn't been tested against measurement."], "values": {"unscreened_plasma_energy_of_free_electrons_eV": 2.14, "least_unscreened_plasma_energy_over_polarisations_eV": 0.99, "polarisation_of_plasmon_and_onset": "in the direction in which the crystal conducts best", "lowest_plasmon_eV": 14.39, "interband_onset_eV": null, "reflectance_percent": {"450 nm": 41, "550 nm": 52, "633 nm": 52, "650 nm": 52}, "permittivity_at_633_nm": {"ε1": 1.8, "ε2": 19}, "interband_ε2": {"0.5 eV": 28, "0.75 eV": 20, "1 eV": 29, "1.25 eV": 31, "1.5 eV": 27, "2 eV": 19, "3 eV": 8.4, "5 eV": 9.8}, "colour_CIELAB": {"L*": 77, "a*": -3, "b*": 10, "C*": 11}, "sunlight_absorbed_by_an_opaque_piece_percent": 48, "daylight_through_a_10_nm_film_percent": 27, "width_of_hyperbolic_range_eV": 0.0, "absorption_of_a_small_sphere_in_water_um2_per_um3": {"400 to 700 nm": 20, "700 to 1350 nm": 4.8}, "mean_interband_ε2_from_800_to_2500_nm": 27}, "structure": {"cell": {"a": 5.796, "b": 4.296, "c": 7.825, "beta": 110.26}, "sites": [["Y", "2e", 0.2172, 0.25, 0.4419], ["Y", "2e", 0.226, 0.25, 0.9157], ["Pt", "2e", 0.6542, 0.25, 0.2894], ["Ge", "2e", 0.6741, 0.25, 0.7937]], "relaxed_in": "r²SCAN", "starting_structure": "a calculated one from the Alexandria database"}, "ground_state": {"method": "r²SCAN", "program": "dft", "energy_above_hull_meV_per_atom": 0, "magnetic_order": "none"}, "notes_on_the_results": {"notes": ["The free electrons' plasma energy is 2.14 eV (2.8 along c, 2.2 along b and 1.0 perpendicular to the bc plane). The plasmon is given for light polarised in the direction in which the crystal conducts best. That polarisation's ε₁ first rises through zero at 0.89 eV, but with an ε₂ of 25 that is too damped to count as a plasmon. The lowest zero that is sharp, or has little loss, is the plasmon at 14.39 eV.", "Up to 8 eV, the mean ε₂ of the transitions between bands has local peaks of 31 at 1.2 eV and 10 at 4.7 eV. For light polarised in the direction in which the crystal conducts best, the ε₂ of the transitions between bands is already over 1 at 0.3 eV, the lowest energy that is looked at, so no onset is given. A clear window, in which it stays under 1 just above the plasmon, is looked for only where the plasmon lies under 5 eV.", "At 633 nm, by axis, ε is −2.4 + 15i along c, 1.8 + 24i along b and 5.9 + 19i perpendicular to the bc plane. Depending on the polarisation, the reflectance runs from 48 to 55%, a contrast of 7 points.", "Between 0.5 and 5 eV, a small sphere of it in water absorbs with its most prominent peak at 3.00 eV, where its cross-section for each volume is 30 μm² per μm³ and ε is 0.14 + 6.9i for the polarisation that absorbs most. By 5 eV that cross-section has risen further, to 45. The sphere's plasmon needs ε₁ near −3.5 and a small ε₂.", "From 4.76 eV to 6.00 eV, ε₁ is negative for one polarisation and positive for another, and that is the widest of several such stretches. But to count as hyperbolic it has to be larger in size than ε₂ in both, and no such range is 0.05 eV wide. Within that stretch it comes nearest at 5.13 eV, where ε is −3.0 + 12i along b and 2.2 + 8.5i along c."]}, "run_times": {"this_property": ["r²SCAN single point with independent-particle optics (8 atoms, 324 k-points, 82 empty bands, k·p interpolation between the k-points): 39 min on 4 vCPUs (AMD EPYC)."]}}